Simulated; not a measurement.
{"formula": "Zr2AlC", "space_group": "P6_3/mmc", "property": "pair of antisites", "of": {"defect": "Al and Zr on each other's sites", "charge": 0}, "method": {"name": "r²SCAN supercell, relaxed in a fixed cell", "program": "dft", "known_error": "It wasn't checked against measurement; in our tests larger cells changed it by up to 0.52 eV, and may change it by more where the two atoms aren't neighbours or leave their sites."}, "notes": ["Two nearby atoms of unlike elements, from among Al and Zr, were exchanged in a supercell of 72 atoms that repeats every 10.0 Å, and all atoms were relaxed in the fixed cell."], "structure": {"cell": {"a": 3.319, "c": 14.583}, "sites": [["Zr", "4f", "1/3", "2/3", 0.5868], ["Al", "2c", "1/3", "2/3", 0.25], ["C", "2a", 0, 0, 0]], "relaxed_in": "r²SCAN", "starting_structure": "a calculated one from the Materials Project"}, "values": {"energy_to_exchange_two_nearby_atoms_eV": 3.15}, "ground_state": {"method": "r²SCAN", "program": "dft", "energy_above_hull_meV_per_atom": 47, "magnetic_order": "none"}, "notes_on_the_results": {"notes": ["The pair is Al–Zr (3.06 Å), whose exchange takes 3.15 eV.", "The mean distance to the atoms that were nearest to each site goes from 3.19 to 3.17 Å with Zr on Al's site (5 Zr and 7 Al, which end at 3.02 to 3.36 Å) and from 2.30 to 2.16 Å with Al on Zr's site (3 C).", "It has a moment of 0.79 μB.", "The final run's finer k-points raised the swap's energy by 0.08 eV, which is included. One Al lies 7.6 Å away, about as far as the supercell reaches, yet its bond to one Al, which is 5.9 Å from the defect, goes from 3.32 to 3.21 Å. So the distortion may be that of the defect and its copies together, and a lone one's may differ. A learned potential (PET-OMat) gave DFT its first guess, and found no other low minimum by pushing the atoms around this pair, leaving aside any in which it goes back."]}, "run_times": {"this_property": ["The learned potential PET-OMat, relaxations of a supercell with an antisite pair (72 atoms, 1 defect position): 33 s on 16 vCPUs (AMD EPYC).", "r²SCAN relaxation in a fixed cell, 2 runs (72 atoms, 18 k-points): 40 s (4 steps) and 81 s (6 steps) on 16 vCPUs.", "r²SCAN relaxation in a fixed cell (72 atoms, 18 k-points, spin-polarised, 5 steps): 10 s on one H100 GPU.", "r²SCAN single point, 3 runs: from 10 s (8 atoms, 162 k-points) to 12 min (72 atoms, 18 k-points, spin-polarised) on 4 vCPUs (Intel Xeon), summing to 22 min.", "r²SCAN single point (72 atoms, 144 k-points, spin-polarised): 18 s on one H100 GPU.", "r²SCAN single point (8 atoms, 1,296 k-points): 23 s on 4 vCPUs (Intel Xeon Platinum 8375C).", "Together these used 2.2 vCPU-hours and 28 s of an H100.", "Its runs, timed or not, include those on the perfect crystal."]}}